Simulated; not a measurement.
{"formula": "Mo3S4", "space_group": "R-3", "property": "dilute substitutional solute", "of": {"solute": "Al"}, "method": {"name": "r²SCAN supercell, relaxed in a fixed cell and corrected for its strain", "program": "dft", "known_error": "In pure non-magnetic metals, plain r²SCAN missed 22 measured heats of solution by 0.13 eV on average and up to 0.5, 32 changes of volume by 0.6 Å³ and up to 3.8, with transition metals' the worst, and 18 bindings with a vacancy by 0.07 eV and up to 0.2, and all three heats at saturation were 0.3 to 0.7 eV too high; no compound was checked."}, "notes": ["One atom of Al took the place of one of Mo or S in a supercell of 56 atoms that repeats every 11.0 Å, and the atoms were relaxed in the fixed cell. Each of three unlike sites was calculated.", "An element's sites are numbered in the order in which the structure lists them."], "values": {"replaces": "Mo", "heat_of_solution_from_its_element_eV": 0.46, "chemical_potential_of_the_replaced_atom_for_that_heat_from_its_element_eV": 0.0, "heat_of_solution_at_saturation_eV": 1.74, "change_of_volume_Å3_per_solute_atom": 3.6}, "structure": {"cell": {"a": 9.243, "c": 10.955}, "sites": [["Mo", "18f", 0.0137, 0.1743, 0.3896], ["S", "6c", 0, 0, 0.2206], ["S", "18f", 0.019, 0.3785, 0.2476]], "relaxed_in": "r²SCAN", "starting_structure": "a measured one from the Crystallography Open Database"}, "ground_state": {"method": "r²SCAN", "program": "dft", "energy_above_hull_meV_per_atom": 51, "magnetic_order": "none"}, "notes_on_the_results": {"notes": ["Its heat of solution on Mo is 0.46 eV, counted from fcc Al (space group Fm-3m). By these energies the host lies above a mixture of other phases, and so can't grow in equilibrium. The conditions that those would set stand in for its growth, with a chemical potential, counted from the element at 0 K, of 0.00 eV for Mo. The heat would be 0.87 eV on S1 and 0.90 eV on S2. At saturation the heat on Mo is 1.74 eV, with chemical potentials, counted from the elements at 0 K, of −1.28 eV for Al and 0.00 eV for Mo, in equilibrium with elemental Mo, solid MoS₂ from the Materials Project and solid AlMo₄S₈ from the Materials Project. The higher the heat at saturation, the less dissolves. The host lies 51 meV per atom above its competing phases of other formulas, and is taken as level with them for the chemical potentials, which is a convention: setting them by the host and some of those phases could move a heat by many times that much.", "With the Al on Mo, relaxing moves the nearest atoms: 5 S by between 0.16 Å inwards and 0.13 Å outwards; 4 Mo by 0.01 Å inwards on average. The Al ends 0.32 Å off the site, and as nearest neighbours has 5 S at 2.26 to 2.44 Å and 4 Mo at 2.86 to 3.12 Å. By the cell's stress and the host's bulk modulus, each atom of Al would swell the crystal by 3.6 Å³, or 19% of a mean atom's volume. This state has no moments, and no run started with one on the solute.", "On S1 the Al would change the volume by +1.8 Å³, ends 1.39 Å off the site, and has 3 S at 2.45 to 2.52 Å and 1 Mo at 2.72 Å. On S2 it would change the volume by +1.7 Å³, ends 1.00 Å off the site, and has 1 S at 2.34 Å and 1 Mo at 2.69 Å.", "No site between the atoms was calculated. Each cell was relaxed again after the Al had been pushed 0.3 Å off its place, so that no symmetry could hold it. That lowered the cell's energy by 0.37 eV for the lone Al on S1, and the results above are for that form. A lower form may still have been missed. Zero-point motion and the entropy of vibrations are left out."]}, "run_times": {"this_property": ["Choice of a supercell: 3 s on 16 vCPUs (AMD EPYC).", "r²SCAN single point, 11 runs: from 13 s (14 atoms, 640 k-points) to 13 min (56 atoms, 160 k-points, spin-polarised) on 16 vCPUs, summing to 30 min.", "r²SCAN relaxation in a fixed cell, 11 runs (56 atoms, 3×3×3 k-mesh): from 56 s (11 steps) to 4.6 min (spin-polarised, 7 steps) on 16 vCPUs, summing to 25 min.", "Together these used 15 vCPU-hours.", "Its runs, timed or not, include those on the perfect crystal, but not any shared ones behind its elements' energies and its competing phases."]}}